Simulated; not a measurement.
{"formula": "Y3Pd", "space_group": "Pnma", "property": "plasma frequency and Fermi velocity", "method": {"name": "r²SCAN", "program": "The DFT code and BoltzTraP2 26.3.1", "known_error": "In our tests on 28 metals, its plasma frequencies missed the measured ones by 13% in the median and were mostly too high, most of all in the magnets Fe and FeSn, at 1.7 and 2.6 times the measured."}, "notes": ["BoltzTraP2 interpolated the bands from 560 irreducible k-points. The sums over the Fermi surface are at 300 K, without spin–orbit coupling. The plasma frequency is Drude's, unscreened. All electrons are taken to have one mean free path λ, which isn't calculated. Correlations that make electrons heavier are left out.", "These are the figures of the magnetic order that is given, and can change much with that order."], "caution": "The crystal's structure or ground state is in some doubt; see the notes after the results.", "values": {"plasma_frequency_eV": 1.53, "rms_fermi_velocity_1e5_m_per_s": 1.66, "resistivity_times_mean_free_path_1e-16_ohm_m2": 37.9, "lowest_plasma_frequency_eV": 1.49, "highest_plasma_frequency_eV": 1.61, "resistivity_times_mean_free_path_along_best_axis_1e-16_ohm_m2": 34.2, "resistivity_times_mean_free_path_along_worst_axis_1e-16_ohm_m2": 41.8, "spin_polarisation_of_current_percent": -10}, "structure": {"cell": {"a": 7.077, "b": 9.902, "c": 6.452}, "sites": [["Y", "4c", 0.0308, 0.25, 0.1393], ["Y", "8d", 0.1752, 0.0633, 0.6766], ["Pd", "4c", 0.3849, 0.25, 0.941]], "relaxed_in": "r²SCAN", "starting_structure": "a calculated one from the Materials Project"}, "ground_state": {"method": "r²SCAN", "program": "dft", "energy_above_hull_meV_per_atom": 0, "magnetic_order": "ferromagnetic"}, "notes_on_the_results": {"notes": ["The plasma frequency is 1.61 eV along c, 1.50 along a and 1.49 along b, with a root mean square of 1.53.", "The resistivity times λ is 34.2 × 10⁻¹⁶ Ω m² along c, 38.6 along a and 41.8 along b, with a harmonic mean of 37.9.", "The mean plasma frequency is 1.03 eV for the majority spin and 1.14 eV for the minority spin, which add in squares. In these sums the two spins have 0.48 and 0.45 states per eV and atom, with root-mean-square velocities of 1.55 and 1.77 × 10⁵ m/s. With one relaxation time, the current's spin polarisation is 10%, in favour of the minority spin.", "The remaining notes are on the crystal's structure and ground state.", "DFT often gives a metal weak moments that the real one lacks, so this one's may not be real."]}, "run_times": {"this_property": ["r²SCAN single point with band energies, 8 runs (16 atoms, 192 k-points, spin-polarised): from 71 s (bands at 96 k-points) to 1.7 min (bands at 320 k-points) on 16 vCPUs, summing to 12 min.", "BoltzTraP2, band interpolation and Boltzmann transport, 4 runs (16 atoms): from 3 s (23 bands, 42 irreducible k-points) to 6 s (24 bands, 560 irreducible k-points) on 4 vCPUs (AMD EPYC), summing to 16 s.", "Together these used 3.1 vCPU-hours."]}}